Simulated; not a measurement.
{"formula": "MgWO4", "space_group": "P2/c", "property": "point defect", "of": {"defect": "Nb on W's site"}, "method": {"name": "r²SCAN supercell at one k-point, searched from several starting structures in PBEsol, relaxed in VASP, given its energies by single points in our DFT code, corrected for its size, and set against HSE06's band edges", "program": "VASP 6.6.1 for the supercells' structures, with our DFT code for their energies, our DFT code for the band edges and the permittivity, and pydefect 0.10.1 for the correction", "known_error": "Twenty-four acceptors' levels were 0.26 eV from measured ones on average, and mostly too deep; formation energies were 0.5 eV off for Schottky and Frenkel pairs, nearly all in halides, and a like calculation of neutral oxygen vacancies was 0.8 eV off. All those tests but the oxygen vacancies' had VASP's energies for the supercells, and not our DFT code's. The cells weren't relaxed again in our DFT code, which would usually change the energies only slightly. A capture's relaxation and emission peak are more sensitive to that."}, "notes": ["Charges from +3 to −1 were calculated, in a supercell of 96 atoms whose images lie 11.0 Å apart. There, at one mean-value k-point, away from Γ, VASP relaxed 14 defect structures with PBEsol, and then, with r²SCAN, the best at each charge that the defect held. A relaxation stops, often at its first step in the second functional, once it is predicted to gain under 4 meV more in the first or 8 meV in the second, and that gain is counted. One that runs out of steps may have up to 50 meV left. The size correction (after Kumagai and Oba) uses a static permittivity of 10.9 to 18.2 by axis.", "Where Nb has a partly filled d or f shell, its levels are less sure, since r²SCAN misplaces such a shell.", "This Nb has no valence electron left to give once the defect's charge is −1, so at +3 the further holes are on the host's atoms, some of which may have formed a new bond. Only the nearest neighbours are listed, so longer bonds may be left out. In such a compound of W, HSE06's gap may be too wide as well as too narrow, and the levels' depths err with it. The edges' error also passes into the formation energies of charged states, and of those with a shallow or localised carrier.", "The remaining notes are on the crystal's structure and ground state.", "In a wide-gap oxide of Ti, V, Nb, Ta, Mo or W, the gap in r²SCAN is typically 0 to 15% below the measured edge of absorption, by our tests."], "caution": "Some of these results are doubtful; see the notes after them.", "values": {"host_band_gap_eV": 4.85, "stable_charges": null, "transition_levels": [{"charges": "+3/+1", "above_valence_band_eV": null, "below_conduction_band_eV": null}, {"charges": "+1/0", "above_valence_band_eV": null, "below_conduction_band_eV": null}, {"charges": "0/-1", "above_valence_band_eV": 1.12, "below_conduction_band_eV": 3.73}], "formation_energy_with_fermi_level_at_valence_band_top_eV": {"+3": null, "+2": null, "+1": null, "0": 1.86, "-1": 2.98}, "formation_energy_with_fermi_level_in_mid_gap_eV": 0.55, "growth_for_these_energies": {"favours_the_defect": "most", "chemical_potentials_from_elements_at_0_K_eV": {"Nb": -7.7, "W": -6.6}, "in_equilibrium_with": ["O₂ gas at 1000 K and 1 bar", "solid Mg₄Nb₂O₉ from the Materials Project", "solid MgNb₂O₆ from the Materials Project"]}, "unpaired_electrons": {"+3": null, "+1": 0, "0": 1, "-1": 0}, "capture_of_a_carrier": {"charge_before": 0, "captures": "electron", "zero_phonon_line_eV": 3.73, "relaxation_energy_eV": 1.08, "mean_phonon_energy_meV": 56, "huang_rhys_factor": 19.1, "classical_barrier_to_nonradiative_capture_eV": 1.63, "emission_peak_if_radiative_eV": 2.65, "emission_width_at_300_K_eV": 0.65}}, "structure": {"cell": {"a": 4.685, "b": 5.687, "c": 4.923, "beta": 90.5}, "sites": [["Mg", "2e", 0, 0.1713, 0.25], ["W", "2f", 0.5, 0.6827, 0.25], ["O", "4g", 0.243, 0.1229, 0.5995], ["O", "4g", 0.284, 0.3926, 0.0633]], "relaxed_in": "r²SCAN", "starting_structure": "a measured one from the Crystallography Open Database"}, "ground_state": {"method": "r²SCAN", "program": "our DFT code", "energy_above_hull_meV_per_atom": 0, "magnetic_order": "none"}, "notes_on_the_results": {"notes": ["Aligned by the mean electrostatic potential, HSE06's valence-band top lies 0.75 eV below r²SCAN's, and its conduction-band bottom 0.42 eV above r²SCAN's, whose gap is 3.67 eV with the supercell's settings. These values leave out spin–orbit coupling, which narrows the ground state's gap by 0.02 eV. Unless it is said below, a deep level stays put while those edges move, so its depth changes by that edge's shift.", "The formation energies and levels are from single points in our DFT code with r²SCAN, at the same k-point, on the structures that VASP relaxed: the perfect cell's and the defect's at charges of +3, +2, +1, 0 and −1. The elements' energies are our DFT code's too, as the chemical potentials are. The structures, the spins, the orbitals that decide which states count and the relaxation that follows a capture are VASP's. So are r²SCAN's own gap and band edges above, and the energy by which the perfect crystal traps a carrier, which therefore compares only roughly with the energies here.", "At a charge of −1, it has 6 O at 1.85 to 2.24 Å, where W had 6 O at 1.79 to 2.14 Å. At a charge of 0, with one unpaired electron and 62% of the atoms' spin on one O, it has 6 O at 1.85 to 2.25 Å, where W had 6 O at 1.79 to 2.14 Å. At a charge of +3, it has 5 O at 1.86 to 2.12 Å, where W had 6 O at 1.79 to 2.14 Å (of which 1 O is now 2.28 Å away), and lies 0.5 Å off the site, and one O atom has moved 1.7 Å off its site.", "At a charge of +1 it or the atoms near it can rearrange, but the best such structure that was found misses being stable by 0.64 eV where it comes nearest: it has 6 O at 1.95 to 2.02 Å, where W had 6 O at 1.79 to 2.14 Å, and lies 0.4 Å off the site, and 2 O atoms have moved 0.7 to 0.8 Å off their sites.", "At a charge of 0 the defect can capture an electron from the conduction-band bottom, which frees 3.73 eV. The atoms then move, by 2.4 amu^½ Å in mass-weighted distance, and give 1.08 eV to phonons, so the emission peaks at 2.65 eV. Of that relaxation, 0.31 eV is the correction for the cell's size, mostly for the ions' polarisation beyond it. The motion and its forces are only those within the cell. By the forces that set off that motion, the phonons' mean energy is 56 meV, and so the Huang–Rhys factor is 19. That makes the band 0.58 eV wide at half its height in the cold, and 0.65 eV at 300 K. The two states' parabolas cross 1.6 eV up, which is the classical barrier to capture without light. Any error in HSE06's gap passes into these energies. Stiff modes rule the phonons' mean energy, so the Huang–Rhys factor is a lower bound. The electron is taken from its band's edge, though by this method it first traps itself in this crystal, by 0.39 eV, which would lower the zero-phonon line by as much. In our tests in GaN, this method's emission peaks were 0.15 to 0.9 eV too low.", "The closed shell at a charge of +1 came out unstable beside a stable open one, from whose structure it wasn't started. So a lower form or spin of it may have been missed, and its energy and levels aren't settled.", "These numbers aren't settled, and are only for information. With the Fermi level at the valence-band top, the formation energy came out at 1.90 eV at a charge of +1.", "O₂ is taken as no richer than at 1000 K and 1 bar, and all else is at 0 K. With the Fermi level less than 1.87 eV below the conduction-band bottom its energy is below zero, so it would form until it had pushed the Fermi level back.", "With two or more holes, this defect may have a lower structure than the search found, since two O atoms can then bond, and not every pair was tried. So the values that this is likeliest to change aren't given, and the others are for the structures that were found.", "The remaining notes are on the crystal's structure and ground state.", "Only estimates put some other structures of this formula higher, so one may still be lower. They rest partly on a stored DFT result in our DFT code's r²SCAN, and partly on a structure that a learned potential relaxed, and DFT didn't."]}, "run_times": {"this_property": ["Our DFT code, r²SCAN single point, 7 runs: from 5 s (12 atoms, 72 k-points) to 2.1 min (96 atoms, 1 k-point, spin-polarised) on 4 vCPUs, summing to 8.5 min.", "Our DFT code, HSE06 single point with band energies (12 atoms, 48 k-points, bands at 4 k-points): 36 s on 16 vCPUs (AMD EPYC).", "Our DFT code, r²SCAN single point with band energies (12 atoms, 160 k-points, bands at 4 k-points): 8 s on 4 vCPUs (AMD EPYC).", "Our DFT code, r²SCAN DFPT Γ-point phonons, permittivity and Born charges with their ground state (12 atoms, 72 k-points, further k-points of its own for the field's response): 18 s on 16 vCPUs (AMD EPYC).", "pydefect, finite-size charge corrections, 17 runs: 2 to 3 s each on 4 vCPUs (AMD EPYC), summing to 42 s.", "Its runs, timed or not, include those on the perfect crystal, and any on an element, but not those behind its hull of competing phases."]}}